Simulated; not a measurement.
{"formula": "Sc3MnGa5", "space_group": "Amm2", "property": "electric field gradients and quadrupole couplings", "method": {"name": "r²SCAN", "program": "dft", "known_error": "In our tests on 74 crystals, none a known magnet or with a U, 83 quadrupole couplings lay typically 10% from the measured ones, but small ones can be far off, and in four salts with nearly degenerate d orbitals Fe's Mössbauer splittings were mostly 1.6 to 3 times too large."}, "notes": ["The gradients are for atoms at rest. Vzz is the tensor's principal value of largest size. A coupling is the size of eQVzz/h, for the isotope's tabulated quadrupole moment Q (Stone, IAEA, INDC(NDS)-0833, 2021). A site's number counts its element's sites in the structure's order.", "The remaining notes are on the crystal's structure and ground state.", "r²SCAN can give a metal moments that are too large, or that the real one lacks, and can choose the wrong order."], "caution": "Some of these results are doubtful; see the notes after them.", "structure": {"cell": {"a": 4.087, "b": 11.925, "c": 6.528}, "sites": [["Sc", "2a", 0, 0, 0], ["Sc", "4d", 0, 0.2105, 0.3575], ["Mn", "2b", 0.5, 0, 0.3305], ["Ga", "2a", 0, 0, 0.5594], ["Ga", "4e", 0.5, 0.1325, 0.6723], ["Ga", "4e", 0.5, 0.1582, 0.0668]], "relaxed_in": "r²SCAN", "starting_structure": "a guess, made by putting other elements into another crystal's structure, and relaxing or resizing it with learned potentials"}, "values": {"sites": {"Sc1": {"Vzz_1e21_V_per_m2": 2.05, "asymmetry": 0.56, "isotope": "45Sc", "quadrupole_coupling_size_MHz": 10.9, "highest_NQR_line_MHz": 2.26}, "Sc2": {"Vzz_1e21_V_per_m2": -2.76, "asymmetry": 0.36, "isotope": "45Sc", "quadrupole_coupling_size_MHz": 14.7, "highest_NQR_line_MHz": 3.1}, "Mn": {"Vzz_1e21_V_per_m2": -1.98, "asymmetry": 0.05, "isotope": "55Mn", "quadrupole_coupling_size_MHz": 15.8, "highest_NQR_line_MHz": 4.73}, "Ga1": {"Vzz_1e21_V_per_m2": 2.24, "asymmetry": 0.6, "Vzz_axis": "along b", "isotope": "69Ga", "quadrupole_coupling_size_MHz": 9.26, "highest_NQR_line_MHz": 4.9}, "Ga2": {"Vzz_1e21_V_per_m2": -3.87, "asymmetry": 0.56, "Vzz_axis": "towards a neighbouring Ga", "isotope": "69Ga", "quadrupole_coupling_size_MHz": 16.0, "highest_NQR_line_MHz": 8.4}, "Ga3": {"Vzz_1e21_V_per_m2": 5.75, "asymmetry": 0.89, "Vzz_axis": "at 89° to its shortest bond (to Mn)", "isotope": "69Ga", "quadrupole_coupling_size_MHz": 23.8, "highest_NQR_line_MHz": 13.4}}}, "ground_state": {"method": "r²SCAN", "program": "dft", "energy_above_hull_meV_per_atom": 19, "magnetic_order": "antiferromagnetic", "kind_of_order_is_decided_in_this_method": false}, "notes_on_the_results": {"notes": ["By Löwdin's projections, Ga1's p orbital along the axis of Vzz holds 0.81 electrons, and the two across it 0.87 each on average; Ga2's p orbital along the axis of Vzz holds 0.86 electrons, and the two across it 0.76 each on average; Ga3's p orbital along the axis of Vzz holds 0.78 electrons, and the two across it 0.97 each on average. These counts move charge from anions to cations, so they compare only between sites with like neighbours, and to about 0.03 electron. In our tests an imbalance of under 0.2 electron followed the gradient poorly.", "At Sc1, Sc2 and Mn, a coarser mesh of k-points may change the gradient by up to a quarter, or by 0.04 × 10²¹ V/m² where it is small.", "The gradients are those of the magnetic state, whose order, uneven filling of the orbitals or slight distortion can give a site a gradient or an asymmetry that the structure's symmetry forbids. Where it makes a site's atoms differ, the largest is given. Vzz runs from −2.76 to −2.65 at Sc2. An NQR line leaves out the hyperfine field of that order, which would split it.", "Where the asymmetry is near 1, Vzz's sign and axis say little.", "The remaining notes are on the crystal's structure and ground state.", "The magnetic order is undecided, since the lowest states are too close to rank with confidence."]}, "run_times": {"this_property": ["r²SCAN single point with electric field gradients, 2 runs (18 atoms, spin-polarised): 73 s (288 k-points) and 1.7 min (616 k-points) on 16 vCPUs (AMD EPYC).", "r²SCAN single point (18 atoms, 320 k-points, spin-polarised): 89 s on 16 vCPUs (AMD EPYC).", "Together these used 71 vCPU-minutes."]}}